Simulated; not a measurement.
{"molecule": "TaCl4I", "what": "The cross section and rate for the ionisation of tetrachloroiodotantalum by electrons, with its polarisability, in the gas", "formula": "Cl4ITa", "about": "Each species is calculated as one molecule in vacuum, in its lowest form found. Molecules are chosen to fill series, and some have never been made.", "series": ["The ions of TaCl4X, in the gas", "The ions of TaClₙI, in the gas", "The ions of TaCl₅₋ₙIₙ, in the gas"], "method": {"structure": "The lowest form found of the neutral, a singlet, from starts that the learned potential OrbMol-v2 proposed. It was relaxed in ωB97X-D3(BJ), in PySCF.", "cross_section": "The binary-encounter-Bethe (BEB) model of Kim and Rudd (Phys. Rev. A 50, 3954), a formula with no fitted constant, on the binding and kinetic energies of Hartree–Fock orbitals from PySCF 2.15.1. Those are in def2-TZVP. The level with the largest share (92%) of the orbital that ωB97X-D3(BJ)'s ion lacks is moved to ωB97M-V's vertical ionisation energy, as is any that lies above that, and the others keep Hartree–Fock's energies, which are often too deep. The rates depend strongly on those levels, so they're rougher than the peak. It's the total over all the ions that a collision gives, but leaves out excitation followed by autoionisation. Orbitals of like energies are listed together. Atoms beyond Ne have that basis uncontracted, and SBKJC core potentials, after Huo and Kim (Chem. Phys. Lett. 319, 576). Ionisation from those cores is left out.", "on_G₀W₀'s_levels": "The same sum, on ωB97X-D3(BJ)'s orbitals in that basis, with their binding energies from PySCF's G₀W₀ (density-fitted, by analytic continuation), and with no level moved. Each estimates a band of the photoelectron spectrum, without spin–orbit coupling, though beyond about 20 eV a real band often breaks up into satellites. Levels that DFT puts deeper than 40 eV only keep DFT's energies, and are marked so. A level's make-up is Löwdin's, in the free atoms' orbitals.", "dipole_and_polarisability": "ωB97M-V without its VV10 term, in PySCF, with all electrons in x2c-TZVPPall and diffuse functions. The polarisability is the electronic part alone, from the dipole in small static fields."}, "checks_against_measurements": ["On 1 measured peak cross section of a transition metal's compound, BEB on Hartree–Fock's levels is off by 0.30 Å² (2.0%), but that is too few to judge. BEB on G₀W₀'s levels is off by 9.7%.", "The rates, and the cross sections away from the peak, aren't checked.", "On 23 measured first photoelectron bands of transition metals' compounds (mostly closed shells), G₀W₀ is off by a mean of 0.25 eV (2.6%) and at most 0.7 eV, which passes the limit of 5% that was set beforehand. Their deeper levels aren't checked.", "On 16 measured polarisabilities (of hydrides, halides, three metallocenes and OsO4), ωB97M-V is off by a mean of 0.31 Å³ (3.6%), which passes the limit of 6% that was set beforehand, as do its trends. It had no case like this one, so this counts as unchecked."], "vertical_ionisation_energy_eV": {"ωB97M-V": 9.84, "PBE0-D3(BJ)": 9.75, "r²SCAN-D4": 9.64, "B2GP-PLYP-D3(BJ)": 9.83, "CCSD(T)": 9.89}, "Hartree–Fock_orbitals_[binding_eV,kinetic_eV,electrons]": [[10.6, 16.6, 2, "moved to the ionisation energy"], [11.2, 14.6, 2], [12.2, 22.6, 2], [12.3, 25.7, 2], [12.6, 25.8, 2], [12.9, 23.7, 2], [13.7, 20.1, 2], [14.0, 22.5, 4], [14.5, 22.0, 2], [14.9, 21.3, 2], [15.3, 20.9, 2], [15.4, 27.0, 2], [15.9, 27.2, 2], [16.3, 23.2, 2], [25.1, 11.3, 2], [29.7, 15.9, 4], [30.2, 16.4, 2], [30.7, 14.6, 2], [53.9, 46.7, 6], [93.0, 36.2, 2]], "BEB_cross_section_Å²": {"10 eV": 0.0302, "12 eV": 0.545, "15 eV": 2.67, "20 eV": 7.87, "30 eV": 14.4, "50 eV": 19.3, "70 eV": 20.1, "100 eV": 19.2, "200 eV": 14.8, "500 eV": 8.47, "1000 eV": 5.08}, "its_peak": {"eV": 68, "Å²": 20.1}, "BEB_rate_coefficient_for_Maxwellian_electrons_m³_per_s": {"kT = 2 eV": {"value": 4.2e-16, "with_the_methods'_highest_and_lowest_ionisation_energies": [4.1e-16, 4.4e-16]}, "kT = 3 eV": {"value": 3.8e-15, "with_the_methods'_highest_and_lowest_ionisation_energies": [3.8e-15, 3.9e-15]}, "kT = 5 eV": {"value": 2.7e-14, "with_the_methods'_highest_and_lowest_ionisation_energies": [2.7e-14, 2.7e-14]}, "kT = 10 eV": {"value": 1.4e-13, "with_the_methods'_highest_and_lowest_ionisation_energies": [1.4e-13, 1.4e-13]}}, "on_G₀W₀'s_levels": {"G₀W₀_levels_[binding_eV,kinetic_eV,electrons,make-up]": [[10.1, 17.4, 2, "77% I 5p, 22% Cl 3p"], [10.6, 15.6, 2, "80% I 5p"], [11.3, 26.1, 2, "99% Cl 3p"], [11.4, 23.5, 2, "72% Cl 3p, 23% I 5p"], [11.8, 25.0, 4, "96% Cl 3p"], [12.6, 19.8, 2, "48% Cl 3p, 42% I 5p"], [12.9, 22.6, 4, "86% Cl 3p"], [13.3, 22.5, 2, "69% Cl 3p, 21% Ta 5d"], [13.6, 21.2, 2, "73% Cl 3p, 22% Ta 5d"], [14.0, 21.4, 2, "74% Cl 3p, 25% Ta 5d"], [14.0, 27.4, 2, "75% Cl 3p"], [14.4, 27.8, 2, "69% Cl 3p, 24% Ta 5d"], [14.8, 23.2, 2, "77% Cl 3p"], [21.6, 11.4, 2, "89% I 5s"], [24.8, 16.0, 4, "90% Cl 3s"], [25.2, 16.4, 2, "92% Cl 3s"], [25.7, 14.6, 2, "82% Cl 3s"], [48.5, 46.5, 6, "98% Ta 5p", "DFT's"], [83.0, 36.6, 2, "98% Ta 5s", "DFT's"]], "BEB_cross_section_Å²": {"12 eV": 0.765, "15 eV": 4.06, "20 eV": 10.1, "30 eV": 17.5, "50 eV": 22.6, "70 eV": 23.2, "100 eV": 21.9, "200 eV": 16.7, "500 eV": 9.45, "1000 eV": 5.64}, "its_peak": {"eV": 65, "Å²": 23.2}, "BEB_rate_coefficient_for_Maxwellian_electrons_m³_per_s": {"kT = 2 eV": 5.8e-16, "kT = 3 eV": 5.2e-15, "kT = 5 eV": 3.5e-14, "kT = 10 eV": 1.8e-13}, "agreement": "Its first level, at 10.06 eV, is 1% above ωB97M-V's vertical ionisation energy without its spin–orbit shift. Its peak is 16% above that on Hartree–Fock's levels, and its rate at kT = 3 eV is 36% above theirs."}, "in_ωB97M-V": {"dipole_moment_D": 0.47, "mean_polarisability_Å³": 20.4}, "atoms_in_ωB97X-D3(BJ)_Å": "Ta 0.000 0.000 0.000; Cl -1.382 -1.772 0.309; Cl -1.416 1.325 1.255; Cl 1.417 -1.324 -1.255; Cl -0.238 1.412 -1.759; I 1.915 0.422 1.719", "run_times": ["ωB97X-D3(BJ) relaxations of a neutral species, with its vibrations, and its single points in four functionals and with spin–orbit coupling, and its ions at that structure, its Hartree–Fock orbitals and its dipole in small fields, in PySCF (6 atoms): 1,227 s on 8 vCPUs (Intel Xeon).", "ωB97X-D3(BJ) single points of a neutral and its cation, with the neutral's Hartree–Fock orbitals and G0W0 levels, in PySCF (6 atoms): 235 s on 8 vCPUs (AMD EPYC)."]}